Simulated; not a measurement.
{"material": "Si₀.₈₇₅Ge₀.₁₂₅/Ge on Si(110)", "family": "junctions of silicon, germanium and tin", "design": {"substrate": "Si", "face": "110", "first": "Si0.875Ge0.125", "second": "Ge"}, "junction": "Si₀.₈₇₅Ge₀.₁₂₅/Ge on Si(110)", "substrate": "Si", "face": "110", "method": "VASP. Each layer is strained to the substrate's lattice and relaxed in r²SCAN+rVV10. Its band edges are HSE06's, plus the shift that spin–orbit coupling gives the valence edge in r²SCAN. A superlattice of the two, relaxed in r²SCAN, lines them up. An alloy's conduction edge is the centre of its lowest unfolded valley. Its valence edge comes from the centre of its cell's three top levels, split again by the standard three-band formula, with its parents' calculated splitting under this strain and the cell's own strength of spin–orbit coupling.", "check_against_measurements": {"summary": "Against 19 measured junctions on (001), the barrier for holes missed by 0.10 eV on average, which passed narrowly. Most were measured by only one laboratory each, 17 have pure silicon as one side, and only three differ in tin, by up to 10%. The four barriers for electrons all join silicon to alloys with at most 35% germanium, so those in germanium-rich or tin alloys are unchecked, as are junctions of germanium with its tin alloys, the (110) face and the gaps.", "properties": {"barrier for holes": {"bar": "met", "least_change_taken_as_resolved": "0.2 eV"}, "barrier for electrons": {"bar": "missed, with only four measured junctions against the six needed, though those were 0.05 eV off on average", "least_change_taken_as_resolved": "0.2 eV"}}}, "limits": "The atoms are at rest and the interfaces abrupt. Each layer is taken as coherent and uniform, whether or not it could be grown so. This method's gaps are mostly too small, by up to about 0.3 eV in cubic III–V compounds, 0.5 in cubic II–VI ones and 0.9 in ZnO, so it can close a narrow gap that is really open. Against the centre of the top levels in cells of 256 atoms, in r²SCAN without spin–orbit coupling, an alloy's valence edge was mostly within 0.04 eV, but up to 0.12 too low in alloys of very unlike anions, whose highest, partly localised level lay up to 0.18 above it. The small cell also mixes the valleys, so the conduction edge can lie 0.3 eV above the cell's lowest level, and is then uncertain by about 0.1.", "definition": "A barrier is the step in energy that a carrier meets in passing from the first layer into the second, as the mean of the superlattice's two interfaces. For electrons it is the second layer's conduction edge less the first's, and for holes the first layer's valence edge less the second's.", "barriers_eV": {"HSE06": {"electrons": 0.111, "holes": -0.915}, "HSE06 with spin–orbit coupling": {"electrons": 0.111, "holes": -0.954}}, "alignment_as_calculated": "of type II, with electrons in the first layer and holes in the second, whose edges lie 0.06 eV apart (within the method's error of touching), though its smaller barrier is near enough to zero for the method's error to change the type", "first_layer": {"material": "Si0.875Ge0.125", "cell": "one special quasirandom structure of 32 atoms", "unstrained_a_by_Vegards_law_A": 5.459, "mean_strain_in_plane_percent": -0.49, "strain_along_growth_axis_percent": 0.13, "mean_tensile_stress_in_plane_GPa": -0.9, "mean_bond_lengths_A": {"Ge–Ge": 2.418, "Si–Ge": 2.382, "Si–Si": 2.349}, "band_gap_eV": {"HSE06": 1.039, "HSE06 with spin–orbit coupling": 1.016}, "HSE06_valleys_above_conduction_edge_eV": {"Δ": [0.03, 0.04, 0.0], "X": [0.12, 0.16, 0.07], "L": [1.03, 1.03, 0.96, 0.95], "Γ": [2.12]}, "splitting_of_top_two_valence_bands_from_its_parents_under_this_strain_eV": 0.034, "small_cells_own_highest_level_above_the_valence_edge_eV": -0.003, "structure_before_relaxing": {"cell_A": [[7.682, 0.0, 0.0], [0.0, 10.864, 0.0], [0.0, 0.0, 7.743]], "symbols": ["Si", "Si", "Si", "Si", "Si", "Si", "Si", "Ge", "Si", "Si", "Si", "Si", "Si", "Ge", "Si", "Ge", "Si", "Si", "Si", "Si", "Si", "Si", "Si", "Si", "Si", "Si", "Si", "Si", "Si", "Si", "Ge", "Si"], "positions_A": [[0.0, 0.0, 0.968], [0.0, 1.358, 2.904], [1.92, 2.716, 2.904], [1.92, 4.074, 0.968], [0.0, 0.0, 4.84], [0.0, 1.358, 6.775], [1.92, 2.716, 6.775], [1.92, 4.074, 4.84], [0.0, 5.432, 0.968], [0.0, 6.79, 2.904], [1.92, 8.148, 2.904], [1.92, 9.506, 0.968], [0.0, 5.432, 4.84], [0.0, 6.79, 6.775], [1.92, 8.148, 6.775], [1.92, 9.506, 4.84], [3.841, 0.0, 0.968], [3.841, 1.358, 2.904], [5.762, 2.716, 2.904], [5.762, 4.074, 0.968], [3.841, 0.0, 4.84], [3.841, 1.358, 6.775], [5.762, 2.716, 6.775], [5.762, 4.074, 4.84], [3.841, 5.432, 0.968], [3.841, 6.79, 2.904], [5.762, 8.148, 2.904], [5.762, 9.506, 0.968], [3.841, 5.432, 4.84], [3.841, 6.79, 6.775], [5.762, 8.148, 6.775], [5.762, 9.506, 4.84]]}, "structure_after_relaxing": {"cell_A": [[7.682, 0.0, 0.0], [0.0, 10.864, 0.0], [0.0, 0.0, 7.73]], "symbols": ["Si", "Si", "Si", "Si", "Si", "Si", "Si", "Ge", "Si", "Si", "Si", "Si", "Si", "Ge", "Si", "Ge", "Si", "Si", "Si", "Si", "Si", "Si", "Si", "Si", "Si", "Si", "Si", "Si", "Si", "Si", "Ge", "Si"], "positions_A": [[0.0, 0.001, 0.97], [-0.003, 1.361, 2.892], [1.924, 2.693, 2.875], [1.924, 4.06, 0.973], [-0.019, 0.027, 4.828], [-0.007, 1.356, 6.771], [1.92, 2.698, 6.787], [1.923, 4.06, 4.824], [-0.001, 5.403, 0.994], [-0.006, 6.788, 2.892], [1.921, 8.13, 2.875], [1.925, 9.507, 0.97], [-0.02, 5.429, 4.804], [0.017, 6.766, 6.771], [1.944, 8.149, 6.787], [1.924, 9.507, 4.828], [3.842, 0.007, 0.973], [3.845, 1.361, 2.892], [5.758, 2.719, 2.895], [5.757, 4.066, 0.97], [3.861, 0.032, 4.824], [3.848, 1.357, 6.771], [5.762, 2.724, 6.768], [5.757, 4.069, 4.828], [3.841, 5.424, 0.97], [3.847, 6.788, 2.892], [5.761, 8.156, 2.895], [5.759, 9.528, 0.994], [3.86, 5.449, 4.828], [3.825, 6.769, 6.771], [5.736, 8.178, 6.767], [5.759, 9.531, 4.804]]}}, "second_layer": {"material": "Ge", "cell": "four atoms", "unstrained_a_by_Vegards_law_A": 5.65, "mean_strain_in_plane_percent": -3.86, "strain_along_growth_axis_percent": 2.18, "mean_tensile_stress_in_plane_GPa": -7.5, "mean_bond_lengths_A": {"Ge–Ge": 2.403}, "band_gap_eV": {"HSE06": 0.235, "HSE06 with spin–orbit coupling": 0.173}, "HSE06_valleys_above_conduction_edge_eV": {"X": [0.79, 0.79, -0.0], "Δ": [0.6, 0.6, 0.05], "L": [0.93, 0.93, 0.12, 0.12], "Γ": [0.78]}, "r2SCAN_splitting_of_top_two_valence_bands_eV": 0.193, "structure_before_relaxing": {"cell_A": [[3.841, 0.0, 0.0], [0.0, 5.432, 0.0], [0.0, 0.0, 4.091]], "symbols": ["Ge", "Ge", "Ge", "Ge"], "positions_A": [[0.0, 0.0, 1.023], [0.0, 1.358, 3.068], [1.92, 2.716, 3.068], [1.92, 4.074, 1.023]]}, "structure_after_relaxing": {"cell_A": [[3.841, 0.0, 0.0], [0.0, 5.432, 0.0], [0.0, 0.0, 4.082]], "symbols": ["Ge", "Ge", "Ge", "Ge"], "positions_A": [[0.0, 0.025, 1.021], [-0.0, 1.333, 3.062], [1.92, 2.741, 3.062], [1.92, 4.049, 1.021]]}}, "superlattice_before_relaxing": {"cell_A": [[7.682, 0.0, 0.0], [0.0, 10.864, 0.0], [0.0, 0.0, 31.789]], "symbols": ["Si", "Si", "Si", "Si", "Si", "Si", "Si", "Ge", "Si", "Si", "Si", "Si", "Si", "Ge", "Si", "Ge", "Si", "Si", "Si", "Si", "Si", "Si", "Si", "Si", "Si", "Si", "Si", "Si", "Si", "Si", "Ge", "Si", "Si", "Si", "Si", "Si", "Si", "Si", "Si", "Ge", "Si", "Si", "Si", "Si", "Si", "Ge", "Si", "Ge", "Si", "Si", "Si", "Si", "Si", "Si", "Si", "Si", "Si", "Si", "Si", "Si", "Si", "Si", "Ge", "Si", "Ge", "Ge", "Ge", "Ge", "Ge", "Ge", "Ge", "Ge", "Ge", "Ge", "Ge", "Ge", "Ge", "Ge", "Ge", "Ge", "Ge", "Ge", "Ge", "Ge", "Ge", "Ge", "Ge", "Ge", "Ge", "Ge", "Ge", "Ge", "Ge", "Ge", "Ge", "Ge", "Ge", "Ge", "Ge", "Ge", "Ge", "Ge", "Ge", "Ge", "Ge", "Ge", "Ge", "Ge", "Ge", "Ge", "Ge", "Ge", "Ge", "Ge", "Ge", "Ge", "Ge", "Ge", "Ge", "Ge", "Ge", "Ge", "Ge", "Ge", "Ge", "Ge", "Ge", "Ge"], "positions_A": [[0.0, 0.001, 0.97], [7.679, 1.361, 2.892], [1.924, 2.693, 2.875], [1.924, 4.06, 0.973], [7.663, 0.027, 4.828], [7.675, 1.356, 6.771], [1.92, 2.698, 6.787], [1.923, 4.06, 4.824], [7.681, 5.403, 0.994], [7.676, 6.788, 2.892], [1.921, 8.13, 2.875], [1.925, 9.507, 0.97], [7.662, 5.429, 4.804], [0.017, 6.766, 6.771], [1.944, 8.149, 6.787], [1.924, 9.507, 4.828], [3.842, 0.007, 0.973], [3.845, 1.361, 2.892], [5.758, 2.719, 2.895], [5.757, 4.066, 0.97], [3.861, 0.032, 4.824], [3.848, 1.357, 6.771], [5.762, 2.724, 6.768], [5.757, 4.069, 4.828], [3.841, 5.424, 0.97], [3.847, 6.788, 2.892], [5.761, 8.156, 2.895], [5.759, 9.528, 0.994], [3.86, 5.449, 4.828], [3.825, 6.769, 6.771], [5.736, 8.178, 6.767], [5.759, 9.531, 4.804], [0.0, 0.001, 8.7], [7.679, 1.361, 10.622], [1.924, 2.693, 10.605], [1.924, 4.06, 8.703], [7.663, 0.027, 12.558], [7.675, 1.356, 14.501], [1.92, 2.698, 14.517], [1.923, 4.06, 12.554], [7.681, 5.403, 8.724], [7.676, 6.788, 10.622], [1.921, 8.13, 10.606], [1.925, 9.507, 8.701], [7.662, 5.429, 12.534], [0.017, 6.766, 14.501], [1.944, 8.149, 14.518], [1.924, 9.507, 12.558], [3.842, 0.007, 8.703], [3.845, 1.361, 10.622], [5.758, 2.719, 10.625], [5.757, 4.066, 8.7], [3.861, 0.032, 12.555], [3.848, 1.357, 14.501], [5.762, 2.724, 14.498], [5.757, 4.069, 12.558], [3.841, 5.424, 8.701], [3.847, 6.788, 10.622], [5.761, 8.156, 10.625], [5.759, 9.528, 8.724], [3.86, 5.449, 12.558], [3.825, 6.769, 14.501], [5.736, 8.178, 14.497], [5.759, 9.531, 12.534], [0.0, 0.025, 16.481], [0.0, 1.333, 18.522], [1.92, 2.741, 18.522], [1.92, 4.049, 16.481], [0.0, 0.025, 20.563], [0.0, 1.333, 22.604], [1.92, 2.741, 22.604], [1.92, 4.049, 20.563], [0.0, 0.025, 24.645], [0.0, 1.333, 26.686], [1.92, 2.741, 26.686], [1.92, 4.049, 24.645], [0.0, 0.025, 28.727], [0.0, 1.333, 30.768], [1.92, 2.741, 30.768], [1.92, 4.049, 28.727], [0.0, 5.457, 16.481], [0.0, 6.765, 18.522], [1.92, 8.173, 18.522], [1.92, 9.481, 16.481], [0.0, 5.457, 20.563], [0.0, 6.765, 22.604], [1.92, 8.173, 22.604], [1.92, 9.481, 20.563], [0.0, 5.457, 24.645], [0.0, 6.765, 26.686], [1.92, 8.173, 26.686], [1.92, 9.481, 24.645], [0.0, 5.457, 28.727], [0.0, 6.765, 30.768], [1.92, 8.173, 30.768], [1.92, 9.481, 28.727], [3.841, 0.025, 16.481], [3.841, 1.333, 18.522], [5.762, 2.741, 18.522], [5.762, 4.049, 16.481], [3.841, 0.025, 20.563], [3.841, 1.333, 22.604], [5.762, 2.741, 22.604], [5.762, 4.049, 20.563], [3.841, 0.025, 24.645], [3.841, 1.333, 26.686], [5.762, 2.741, 26.686], [5.762, 4.049, 24.645], [3.841, 0.025, 28.727], [3.841, 1.333, 30.768], [5.762, 2.741, 30.768], [5.762, 4.049, 28.727], [3.841, 5.457, 16.481], [3.841, 6.765, 18.522], [5.762, 8.173, 18.522], [5.762, 9.481, 16.481], [3.841, 5.457, 20.563], [3.841, 6.765, 22.604], [5.762, 8.173, 22.604], [5.762, 9.481, 20.563], [3.841, 5.457, 24.645], [3.841, 6.765, 26.686], [5.762, 8.173, 26.686], [5.762, 9.481, 24.645], [3.841, 5.457, 28.727], [3.841, 6.765, 30.768], [5.762, 8.173, 30.768], [5.762, 9.481, 28.727]]}, "superlattice_after_relaxing": {"cell_A": [[7.682, 0.0, 0.0], [0.0, 10.864, 0.0], [0.0, 0.0, 31.789]], "symbols": ["Si", "Si", "Si", "Si", "Si", "Si", "Si", "Ge", "Si", "Si", "Si", "Si", "Si", "Ge", "Si", "Ge", "Si", "Si", "Si", "Si", "Si", "Si", "Si", "Si", "Si", "Si", "Si", "Si", "Si", "Si", "Ge", "Si", "Si", "Si", "Si", "Si", "Si", "Si", "Si", "Ge", "Si", "Si", "Si", "Si", "Si", "Ge", "Si", "Ge", "Si", "Si", "Si", "Si", "Si", "Si", "Si", "Si", "Si", "Si", "Si", "Si", "Si", "Si", "Ge", "Si", "Ge", "Ge", "Ge", "Ge", "Ge", "Ge", "Ge", "Ge", "Ge", "Ge", "Ge", "Ge", "Ge", "Ge", "Ge", "Ge", "Ge", "Ge", "Ge", "Ge", "Ge", "Ge", "Ge", "Ge", "Ge", "Ge", "Ge", "Ge", "Ge", "Ge", "Ge", "Ge", "Ge", "Ge", "Ge", "Ge", "Ge", "Ge", "Ge", "Ge", "Ge", "Ge", "Ge", "Ge", "Ge", "Ge", "Ge", "Ge", "Ge", "Ge", "Ge", "Ge", "Ge", "Ge", "Ge", "Ge", "Ge", "Ge", "Ge", "Ge", "Ge", "Ge", "Ge", "Ge"], "positions_A": [[-0.002, -0.017, 0.995], [7.675, 1.365, 2.892], [1.922, 2.69, 2.861], [1.92, 4.09, 0.985], [7.663, 0.03, 4.825], [7.674, 1.358, 6.766], [1.92, 2.698, 6.779], [1.924, 4.058, 4.813], [7.679, 5.42, 0.987], [7.674, 6.794, 2.889], [1.921, 8.125, 2.877], [1.92, 9.515, 0.99], [7.662, 5.426, 4.794], [0.018, 6.767, 6.759], [1.945, 8.151, 6.78], [1.925, 9.513, 4.822], [3.844, -0.02, 0.99], [3.848, 1.364, 2.884], [5.76, 2.721, 2.894], [5.762, 4.088, 0.989], [3.861, 0.038, 4.818], [3.848, 1.359, 6.764], [5.762, 2.725, 6.763], [5.757, 4.069, 4.825], [3.844, 5.419, 0.995], [3.849, 6.794, 2.899], [5.761, 8.155, 2.891], [5.762, 9.515, 0.982], [3.86, 5.447, 4.825], [3.824, 6.77, 6.764], [5.735, 8.179, 6.755], [5.758, 9.537, 4.793], [-0.0, 0.002, 8.691], [7.678, 1.363, 10.61], [1.924, 2.694, 10.594], [1.923, 4.063, 8.694], [7.663, 0.025, 12.541], [7.673, 1.37, 14.465], [1.92, 2.684, 14.488], [1.924, 4.066, 12.542], [7.681, 5.405, 8.714], [7.676, 6.79, 10.611], [1.921, 8.131, 10.596], [1.924, 9.508, 8.692], [7.661, 5.426, 12.519], [0.016, 6.779, 14.471], [1.945, 8.137, 14.49], [1.924, 9.513, 12.546], [3.842, 0.007, 8.694], [3.844, 1.363, 10.61], [5.758, 2.72, 10.613], [5.757, 4.069, 8.692], [3.861, 0.03, 12.538], [3.85, 1.371, 14.466], [5.762, 2.716, 14.463], [5.757, 4.074, 12.541], [3.841, 5.425, 8.692], [3.847, 6.791, 10.611], [5.761, 8.156, 10.614], [5.759, 9.53, 8.713], [3.86, 5.447, 12.541], [3.825, 6.781, 14.467], [5.735, 8.171, 14.469], [5.758, 9.537, 12.518], [0.004, 0.044, 16.452], [0.004, 1.329, 18.515], [1.922, 2.745, 18.53], [1.925, 4.017, 16.466], [-0.0, 0.024, 20.562], [0.0, 1.33, 22.608], [1.921, 2.741, 22.612], [1.92, 4.05, 20.571], [0.0, 0.026, 24.655], [0.0, 1.33, 26.701], [1.921, 2.741, 26.7], [1.921, 4.046, 24.656], [0.0, 0.029, 28.749], [0.002, 1.319, 30.806], [1.921, 2.754, 30.8], [1.921, 4.043, 28.744], [0.002, 5.437, 16.488], [0.002, 6.759, 18.522], [1.921, 8.179, 18.514], [1.926, 9.474, 16.458], [-0.0, 5.461, 20.57], [-0.0, 6.763, 22.615], [1.921, 8.172, 22.611], [1.92, 9.475, 20.565], [0.0, 5.456, 24.658], [-0.0, 6.762, 26.701], [1.921, 8.173, 26.7], [1.921, 9.479, 24.655], [0.0, 5.459, 28.746], [0.001, 6.752, 30.8], [1.92, 8.185, 30.8], [1.921, 9.476, 28.745], [3.838, 0.054, 16.46], [3.837, 1.329, 18.525], [5.76, 2.739, 18.517], [5.755, 4.026, 16.458], [3.842, 0.021, 20.567], [3.841, 1.33, 22.61], [5.762, 2.742, 22.608], [5.762, 4.047, 20.562], [3.841, 0.026, 24.656], [3.841, 1.33, 26.701], [5.762, 2.742, 26.701], [5.762, 4.046, 24.655], [3.841, 0.028, 28.748], [3.839, 1.319, 30.805], [5.762, 2.749, 30.805], [5.762, 4.042, 28.749], [3.838, 5.46, 16.452], [3.839, 6.758, 18.509], [5.761, 8.173, 18.523], [5.758, 9.498, 16.493], [3.842, 5.46, 20.561], [3.842, 6.762, 22.61], [5.762, 8.173, 22.615], [5.762, 9.474, 20.57], [3.841, 5.457, 24.655], [3.842, 6.762, 26.702], [5.762, 8.174, 26.701], [5.762, 9.479, 24.658], [3.841, 5.459, 28.749], [3.84, 6.752, 30.805], [5.762, 8.18, 30.798], [5.762, 9.476, 28.747]]}, "run_times": ["r²SCAN+rVV10 relaxation of a strained layer in VASP, 2 runs (4 to 32 atoms): 193 to 736 s each on 16 vCPUs (AMD EPYC, Intel Xeon).", "r²SCAN and HSE06 levels of a strained layer in VASP, 2 runs (4 to 32 atoms): 400 to 685 s each on 16 vCPUs (AMD EPYC).", "r²SCAN levels of a strained layer, without and with spin–orbit coupling, in VASP, 2 runs (4 to 32 atoms): 54 to 274 s each on 16 vCPUs (Intel Xeon).", "r²SCAN relaxation of the superlattice in VASP (128 atoms): 1,021 s on 60 vCPUs (Intel Xeon)."]}